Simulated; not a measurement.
{"formula": "Mg4AuSn2", "space_group": "Cmmm", "property": "plasma frequency and Fermi velocity", "method": {"name": "r²SCAN", "program": "The DFT code and BoltzTraP2 26.3.1", "known_error": "In our tests on 28 metals, its plasma frequencies missed the measured ones by 13% in the median and were mostly too high, most of all in the magnets Fe and FeSn, at 1.7 and 2.6 times the measured."}, "notes": ["BoltzTraP2 interpolated the bands from 1402 irreducible k-points. The sums over the Fermi surface are at 300 K, without spin–orbit coupling. The plasma frequency is Drude's, unscreened. All electrons are taken to have one mean free path λ, which isn't calculated. Correlations that make electrons heavier are left out."], "structure": {"cell": {"a": 8.168, "b": 8.445, "c": 4.579}, "sites": [["Mg", "4e", 0.25, 0.25, 0], ["Mg", "4h", 0.1918, 0, 0.5], ["Au", "2a", 0, 0, 0], ["Sn", "4j", 0, 0.3145, 0.5]], "relaxed_in": "r²SCAN", "starting_structure": "a calculated one from the Alexandria database"}, "values": {"plasma_frequency_eV": 5.56, "rms_fermi_velocity_1e5_m_per_s": 8.49, "resistivity_times_mean_free_path_1e-16_ohm_m2": 14.4, "lowest_plasma_frequency_eV": 4.91, "highest_plasma_frequency_eV": 6.55, "resistivity_times_mean_free_path_along_best_axis_1e-16_ohm_m2": 11.4, "resistivity_times_mean_free_path_along_worst_axis_1e-16_ohm_m2": 17.0}, "ground_state": {"method": "r²SCAN", "program": "dft", "energy_above_hull_meV_per_atom": 142, "magnetic_order": "none"}, "notes_on_the_results": {"notes": ["The plasma frequency is 6.55 eV along b, 5.07 along a and 4.91 along c, with a root mean square of 5.56. On their own k-mesh, these sums have 0.37 states per eV and atom at the Fermi level.", "The resistivity times λ is 11.4 × 10⁻¹⁶ Ω m² along b, 16.0 along c and 17.0 along a, with a harmonic mean of 14.4."]}, "run_times": {"this_property": ["r²SCAN single point with band energies (7 atoms, 300 k-points, bands at 84 k-points): 17 s on 4 vCPUs (Intel Xeon).", "r²SCAN single point with band energies, 6 runs (7 atoms, 300 k-points): from 5 s to 16 s (both of those: bands at 320 k-points) on 16 vCPUs, summing to 57 s.", "BoltzTraP2, band interpolation and Boltzmann transport, 4 runs (7 atoms, 6 bands): from 11 s (84 irreducible k-points) to 21 s (1,402 irreducible k-points) on 4 vCPUs (Intel Xeon), summing to 59 s.", "Together these used 20 vCPU-minutes."]}}